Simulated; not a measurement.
{"formula": "CsLiTl2Br8", "space_group": "R32", "property": "Bader charges", "method": {"name": "r²SCAN+rVV10, with Bader's analysis of the density", "program": "our DFT code", "known_error": "In our tests on over 100 crystals, our DFT code's and VASP's mean charges of an element differed by 0.01 e in the median, and by about 0.3 e at most, in perchlorates, where our DFT code's match a calculation with all the electrons."}, "notes": ["A Bader charge is not an oxidation state: in a salt it's usually smaller, and in an alloy it also counts how the atoms share the space.", "Our own script averages the atoms' charges, and gives any maximum of the density on a bond between two like atoms of a non-metal or metalloid to those atoms.", "The values leave out spin–orbit coupling.", "The remaining notes are on the crystal's structure and ground state.", "The gap of a halide in r²SCAN+rVV10 is typically 25 to 35% too narrow, by our tests.", "With spin–orbit coupling a gap in r²SCAN+rVV10 is usually too narrow, so it needn't be nearer the real one than the gap without."], "values": {"mean_charges_e": {"Cs": 0.87, "Li": 0.92, "Tl": 1.07, "Br": -0.49}, "mean_basin_volumes_Å3": {"Cs": 39.5, "Li": 4.5, "Tl": 24.3, "Br": 38.9}}, "structure": {"cell": {"a": 6.784, "c": 30.629}, "sites": [["Cs", "3a", 0, 0, 0], ["Li", "3b", 0, 0, 0.5], ["Tl", "6c", 0, 0, 0.2499], ["Br", "6c", 0, 0, 0.3346], ["Br", "18f", -0.0025, 0.3671, 0.2268]], "relaxed_in": "r²SCAN+rVV10", "starting_structure": "a calculated one from the Alexandria database"}, "ground_state": {"method": "r²SCAN+rVV10", "program": "our DFT code", "energy_above_hull_meV_per_atom": 42, "magnetic_order": "none"}, "run_times": {"this_property": ["Our DFT code, r²SCAN+rVV10 single point with Bader charges (12 atoms, 108 k-points): 27 s on 4 vCPUs (Intel Xeon)."]}}